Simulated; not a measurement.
{"material": "amorphous Si₀.₉Ba₀.₁O₁.₉ on GaN", "family": "amorphous insulators on GaN and silicon carbide", "design": {"channel": "GaN", "host": "Si", "guest": "Ba", "share": 0.1, "nitrogen": 0}, "what": "one cell of amorphous Si₀.₉Ba₀.₁O₁.₉", "formula": "Ba4O74Si35", "method": "Quenched from the melt with the learned potential PET-MAD, which also gave the vibrations, and relaxed with its cell in r²SCAN (our DFT code). The gap with vibrations is from one snapshot, so its difference from the gap at rest is noisy. A gap is at Γ. It passes over one filled level for every 20 anions, and up to as many empty ones that are spread over fewer than ten atoms. The optical permittivity is from r²SCAN in VASP.", "check_against_measurements": {"summary": "Barriers for holes were compared with 18 photoemission values from three groups, mostly of simple oxides on GaN. A change of insulator within one group's values was 0.63 eV off, against 1.03 eV for predicting no change, but among the metal oxides alone it was hardly better than predicting no change. Barriers for electrons failed the same check (1.6 eV off, no better than no change), and oxynitrides, the interface's own dipole and the other properties are unchecked.", "properties": {"barrier for holes": {"bar": "missed, with an error in a change of 0.63 eV, where 0.5 was allowed and predicting no change gives 1.03", "least_change_taken_as_resolved": "0.65 eV"}}, "failed": {"barrier for electrons": "an error in a change of 1.63 eV, against a bar of 0.50 and 1.60 for predicting no change"}}, "known_limit": "Against 12 measured cases on GaN and SiC, ten of this method's conduction edges were within about 0.8 eV, as often high as low. MgO's was about 3 eV too low, and that of an oxide of Al and Ti 1.5 eV too high. So a change in the barrier for electrons between insulators was no better than predicting none.", "caveats": ["By our own rule, a cell is partly crystallised if its cations' strongest Bragg peak is over half a perfect crystal's. Glassy ones have 0.15 to 0.4 of it, and some lie between.", "The hybrid's gaps of these glasses can miss those of real films by about 2 eV either way. Silica's is 9.9 eV against a measured 8.9 (Afanas'ev and Stesmans, 2000), and MgO's barriers on GaN are 2.3 eV for holes and 0.1 for electrons, against a measured 1.2 and 2.8 (Supardan and colleagues, 2019)."], "quench_ps": 13.8, "partly_crystallised": false, "density_g_cm3": 2.636, "optical_permittivity_zz": 2.258, "gap_ev": {"r2scan": 4.988, "hse06": 6.013, "dielectric_dependent_pbe0": 8.649, "dielectric_dependent_pbe0_with_vibrations": 8.363}, "cations": {"Ba": {"anions_around": 4.75, "median_bond_angstrom": 2.656}, "Si": {"anions_around": 4.029, "median_bond_angstrom": 1.624}}, "largest_force_left_ev_angstrom": 0.039, "structure_from_learned_potential": {"lattice_angstrom": [[12.015, 0.0, 0.0], [0.0, 12.015, 0.0], [0.0, 0.0, 12.015]], "sites_fractional": [["O", 0.7321, 0.8733, 0.5607], ["O", 0.6063, 0.9493, 0.1779], ["O", 0.6536, 0.1113, 0.3162], ["Si", 0.2888, 0.5221, 0.4345], ["O", 0.2053, 0.076, 0.2384], ["Si", 0.0486, 0.2714, 0.1302], ["Si", 0.4337, 0.4872, 0.232], ["O", 0.7213, 0.8952, 0.3476], ["O", 0.5202, 0.9576, 0.5405], ["O", 0.2516, 0.5965, 0.9568], ["O", 0.3706, 0.5876, 0.7823], ["O", 0.0899, 0.2391, 0.0044], ["O", 0.7143, 0.3093, 0.2261], ["O", 0.5104, 0.9471, 0.9135], ["O", 0.9236, 0.4285, 0.561], ["Si", 0.4583, 0.6877, 0.341], ["Si", 0.2536, 0.3506, 0.8258], ["Si", 0.62, 0.999, 0.8538], ["O", 0.6517, 0.3042, 0.5974], ["Si", 0.9947, 0.5127, 0.1193], ["O", 0.3303, 0.6567, 0.3686], ["Si", 0.0624, 0.7437, 0.8251], ["Si", 0.2237, 0.2543, 0.0408], ["Si", 0.4886, 0.8861, 0.1795], ["O", 0.0185, 0.9587, 0.2186], ["O", 0.0487, 0.2678, 0.6433], ["O", 0.8011, 0.1784, 0.9437], ["O", 0.3594, 0.5656, 0.5504], ["Si", 0.9359, 0.0443, 0.1578], ["O", 0.9321, 0.0212, 0.0254], ["O", 0.4409, 0.2833, 0.5477], ["O", 0.159, 0.5376, 0.4067], ["Ba", 0.7753, 0.5822, 0.5913], ["O", 0.4695, 0.8129, 0.292], ["O", 0.9526, 0.9988, 0.6042], ["O", 0.2961, 0.1417, 0.0521], ["Si", 0.9198, 0.5242, 0.8646], ["O", 0.3941, 0.9814, 0.1705], ["Si", 0.6784, 0.4676, 0.9146], ["O", 0.6791, 0.4535, 0.0497], ["O", 0.5445, 0.631, 0.6718], ["Ba", 0.0464, 0.7063, 0.3358], ["O", 0.1127, 0.8566, 0.541], ["O", 0.4823, 0.8025, 0.0739], ["O", 0.5223, 0.6862, 0.4631], ["Si", 0.0212, 0.9418, 0.5013], ["Si", 0.1428, 0.1843, 0.6945], ["Si", 0.7486, 0.2132, 0.5704], ["Ba", 0.324, 0.88, 0.4961], ["O", 0.1142, 0.0572, 0.7254], ["O", 0.734, 0.9732, 0.9247], ["O", 0.6138, 0.2476, 0.0436], ["Si", 0.6379, 0.9681, 0.596], ["O", 0.1716, 0.685, 0.7687], ["Si", 0.5541, 0.343, 0.5143], ["Si", 0.4901, 0.5906, 0.5534], ["O", 0.2551, 0.3927, 0.5153], ["O", 0.2889, 0.3397, 0.9572], ["O", 0.8131, 0.7058, 0.4426], ["O", 0.9684, 0.5002, 0.9854], ["O", 0.2351, 0.7291, 0.1161], ["O", 0.6315, 0.9511, 0.7316], ["O", 0.981, 0.1702, 0.1872], ["O", 0.3464, 0.5303, 0.1391], ["Si", 0.4558, 0.8286, 0.9443], ["Si", 0.6882, 0.2388, 0.3396], ["O", 0.9803, 0.3816, 0.1636], ["O", 0.5678, 0.5282, 0.8675], ["O", 0.9663, 0.6457, 0.8209], ["O", 0.5107, 0.3903, 0.1786], ["O", 0.8427, 0.2473, 0.6604], ["Si", 0.3202, 0.3092, 0.5969], ["O", 0.5821, 0.3044, 0.3899], ["Si", 0.7946, 0.837, 0.446], ["O", 0.3454, 0.3472, 0.7268], ["Si", 0.6751, 0.2249, 0.9249], ["O", 0.9394, 0.4204, 0.7787], ["O", 0.1818, 0.2955, 0.167], ["Si", 0.9371, 0.3456, 0.6636], ["O", 0.3691, 0.4489, 0.3447], ["O", 0.7838, 0.5396, 0.8684], ["O", 0.7846, 0.239, 0.4377], ["O", 0.5603, 0.4786, 0.5229], ["Si", 0.6987, 0.9956, 0.2635], ["O", 0.6055, 0.1344, 0.8544], ["O", 0.1783, 0.2414, 0.8099], ["Si", 0.1257, 0.984, 0.3008], ["O", 0.5135, 0.5939, 0.2612], ["Si", 0.6298, 0.3525, 0.128], ["O", 0.9203, 0.888, 0.4275], ["O", 0.2043, 0.9424, 0.0651], ["O", 0.0761, 0.0389, 0.4173], ["O", 0.3213, 0.8242, 0.9293], ["O", 0.912, 0.0392, 0.8123], ["Si", 0.2411, 0.5951, 0.0897], ["Si", 0.2443, 0.5865, 0.8248], ["Si", 0.4985, 0.6207, 0.7999], ["Si", 0.9995, 0.9834, 0.7286], ["O", 0.1296, 0.5349, 0.1289], ["Ba", 0.0642, 0.3502, 0.4119], ["O", 0.5117, 0.7368, 0.8639], ["O", 0.6827, 0.3437, 0.861], ["O", 0.1874, 0.4662, 0.803], ["O", 0.0189, 0.8542, 0.7638], ["O", 0.1934, 0.8743, 0.3226], ["O", 0.7036, 0.0891, 0.5794], ["Si", 0.2149, 0.8187, 0.015], ["Si", 0.8453, 0.0511, 0.9274], ["O", 0.1019, 0.783, 0.949], ["O", 0.2459, 0.1935, 0.6063], ["Si", 0.2774, 0.0341, 0.1321], ["O", 0.8105, 0.0316, 0.1995], ["O", 0.9318, 0.5978, 0.1928]]}, "structure_after_r2scan": {"lattice_angstrom": [[11.985, -0.096, -0.102], [-0.096, 11.815, 0.157], [-0.102, 0.157, 12.088]], "sites_fractional": [["O", 0.7288, 0.8697, 0.5634], ["O", 0.6071, 0.9521, 0.1718], ["O", 0.6539, 0.1098, 0.3149], ["Si", 0.2905, 0.5192, 0.4305], ["O", 0.2093, 0.0721, 0.2349], ["Si", 0.0504, 0.2735, 0.1306], ["Si", 0.4341, 0.4857, 0.2313], ["O", 0.7124, 0.8902, 0.3493], ["O", 0.5149, 0.9489, 0.5446], ["O", 0.2495, 0.5977, 0.9532], ["O", 0.3667, 0.5929, 0.7785], ["O", 0.0877, 0.2512, 0.0033], ["O", 0.7128, 0.3139, 0.2294], ["O", 0.5081, 0.9513, 0.9106], ["O", 0.9298, 0.4273, 0.5637], ["Si", 0.461, 0.688, 0.3382], ["Si", 0.2587, 0.3543, 0.8272], ["Si", 0.6203, 0.9994, 0.8525], ["O", 0.662, 0.3082, 0.5969], ["Si", 0.9939, 0.5132, 0.1189], ["O", 0.333, 0.6538, 0.364], ["Si", 0.059, 0.7446, 0.8202], ["Si", 0.2232, 0.2625, 0.0398], ["Si", 0.4888, 0.8864, 0.1719], ["O", 0.0205, 0.9512, 0.2213], ["O", 0.0558, 0.2696, 0.6567], ["O", 0.8027, 0.178, 0.9475], ["O", 0.3605, 0.5657, 0.5475], ["Si", 0.9372, 0.0384, 0.1591], ["O", 0.931, 0.0151, 0.028], ["O", 0.4466, 0.2798, 0.5581], ["O", 0.1596, 0.5339, 0.403], ["Ba", 0.7785, 0.5765, 0.5978], ["O", 0.4703, 0.8147, 0.2863], ["O", 0.9573, 0.0132, 0.6024], ["O", 0.2935, 0.1477, 0.0482], ["Si", 0.9163, 0.5212, 0.8653], ["O", 0.394, 0.9809, 0.1574], ["Si", 0.6756, 0.4709, 0.9155], ["O", 0.6769, 0.4569, 0.0498], ["O", 0.5438, 0.6326, 0.6708], ["Ba", 0.0372, 0.7063, 0.3402], ["O", 0.1033, 0.8564, 0.5423], ["O", 0.4827, 0.7999, 0.0696], ["O", 0.5255, 0.6888, 0.4603], ["Si", 0.018, 0.9488, 0.501], ["Si", 0.1492, 0.1819, 0.7054], ["Si", 0.7525, 0.2112, 0.5698], ["Ba", 0.3194, 0.8636, 0.5045], ["O", 0.1156, 0.0533, 0.7372], ["O", 0.7334, 0.97, 0.9253], ["O", 0.616, 0.2455, 0.0461], ["Si", 0.6344, 0.9634, 0.5977], ["O", 0.1691, 0.6908, 0.7645], ["Si", 0.5579, 0.3415, 0.5172], ["Si", 0.4916, 0.5918, 0.5519], ["O", 0.2603, 0.3881, 0.514], ["O", 0.292, 0.3515, 0.9593], ["O", 0.8169, 0.7061, 0.4479], ["O", 0.9638, 0.4966, 0.9867], ["O", 0.2359, 0.7314, 0.1104], ["O", 0.6325, 0.9493, 0.7331], ["O", 0.9857, 0.1656, 0.1847], ["O", 0.3473, 0.532, 0.1373], ["Si", 0.4535, 0.8298, 0.941], ["Si", 0.6876, 0.2387, 0.3416], ["O", 0.9806, 0.3805, 0.1682], ["O", 0.5635, 0.5295, 0.8676], ["O", 0.9661, 0.6418, 0.8169], ["O", 0.5089, 0.3883, 0.1776], ["O", 0.8493, 0.239, 0.6599], ["Si", 0.325, 0.3081, 0.6019], ["O", 0.5822, 0.3007, 0.3946], ["Si", 0.7904, 0.8378, 0.4493], ["O", 0.3492, 0.3533, 0.7287], ["Si", 0.6764, 0.2251, 0.9284], ["O", 0.9326, 0.4168, 0.7813], ["O", 0.1846, 0.297, 0.1665], ["Si", 0.9411, 0.3428, 0.6679], ["O", 0.3695, 0.4448, 0.3432], ["O", 0.7812, 0.5434, 0.867], ["O", 0.7873, 0.2382, 0.4378], ["O", 0.5614, 0.4793, 0.5239], ["Si", 0.6977, 0.9938, 0.2627], ["O", 0.6082, 0.1367, 0.8528], ["O", 0.1917, 0.236, 0.8192], ["Si", 0.1293, 0.9814, 0.3021], ["O", 0.5161, 0.5929, 0.2625], ["Si", 0.6279, 0.3527, 0.1284], ["O", 0.9113, 0.9014, 0.4297], ["O", 0.1985, 0.9462, 0.058], ["O", 0.0795, 0.042, 0.4131], ["O", 0.3188, 0.8293, 0.9251], ["O", 0.9101, 0.041, 0.8133], ["Si", 0.2412, 0.5959, 0.0859], ["Si", 0.2411, 0.5898, 0.8219], ["Si", 0.4959, 0.6238, 0.7971], ["Si", 0.9954, 0.987, 0.729], ["O", 0.1294, 0.5337, 0.1245], ["Ba", 0.0651, 0.3423, 0.4167], ["O", 0.5086, 0.741, 0.8596], ["O", 0.6823, 0.3465, 0.8638], ["O", 0.1853, 0.4665, 0.7986], ["O", 0.0066, 0.8529, 0.7576], ["O", 0.1947, 0.8698, 0.3294], ["O", 0.6982, 0.0878, 0.5766], ["Si", 0.2125, 0.8222, 0.0089], ["Si", 0.8456, 0.0495, 0.9286], ["O", 0.0992, 0.7847, 0.9424], ["O", 0.2495, 0.1906, 0.6162], ["Si", 0.2757, 0.0353, 0.1261], ["O", 0.813, 0.0277, 0.2039], ["O", 0.9325, 0.6004, 0.1884]]}, "run_times": ["r²SCAN and HSE06 on the channel's crystal in our DFT code (4 atoms): 11 s on 16 vCPUs (Intel Xeon).", "melt, quench and vibrations of the glass with PET-MAD, 6 runs (113 atoms): 2,093 to 2,197 s each on 4 vCPUs (AMD EPYC).", "r²SCAN relaxation of the glass in our DFT code, 6 runs (113 atoms): 228 to 357 s each on 16 vCPUs (AMD EPYC, Intel Xeon).", "levels of the glass in our DFT code, once with HSE06 and twice with dielectric-dependent PBE0, 6 runs (113 atoms): 229 to 503 s each on 16 vCPUs (AMD EPYC, Intel Xeon).", "melt and quench of the insulator on the channel with PET-MAD, 10 runs (296 atoms): 803 to 2,143 s each on 16 vCPUs (AMD EPYC, Intel Xeon).", "r²SCAN relaxation of the stack in our DFT code, 10 runs (386 atoms): 440 to 1,525 s each on 16 vCPUs (AMD EPYC, Intel Xeon)."]}